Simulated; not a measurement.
{"reaction": "[Mn(NH₃)(H₂O)₅]³⁺ + e⁻ ⇌ [Mn(NH₃)(H₂O)₅]²⁺", "what": "Reduction of Mn(III) with 1 × ammonia, at a net charge of +3, to Mn(II), with no proton", "ligand": {"name": "ammonia", "as_a_neutral_molecule": "NH₃", "SMILES_without_its_movable_protons,_and_with_its_donors_numbered": "[NH3:1]"}, "about": "An equilibrium in water at 25 °C and infinite dilution, of the sort that decides what wet etches, cleans and polishes dissolve and keep in solution. A complex here has one central atom, and is given in its lowest form found, with whatever number of bound waters that has. Ions and ligands are crossed to fill series, so many of these species would really precipitate, polymerise or react further, or form too slowly to be seen, and none of that is considered.", "series": ["Reduction of M(III) with 1 × ammonia, at a net charge of +3, to M(II), with no proton", "Reduction of Mn(III) with 1 × L, at a net charge of +3, to Mn(II), with no proton", "Reduction of Mn(III) with n × ammonia, at a net charge of +3, to Mn(II), with no proton", "Reduction of Mn(III) with 1 × ammonia, at a net charge of q, to Mn(II), with no proton"], "method": {"solvent": "There are two models of the water, both inside a continuum. The fuller one gives each solute 12 explicit outer waters, beyond any that are bound to its centre. The other has no outer waters. The continuum has no hydrogen bonds, and hydrates small or highly charged ions too weakly, so without outer waters a reaction that neutralises charge is often too favourable by many powers of ten.", "structures": "The learned potential OrbMol-v2, with a cheap continuum and corrections from DFT, searched the number of bound waters, the donors, the protons' places, the shape and the conformation. The lowest forms were then relaxed in B3LYP-D4 by PySCF, in C-PCM water with SMD's radii, with def2-SVP on H to F, def2-TZVP on heavier atoms (less the main groups' f functions), and diffuse functions on N, chalcogens and halogens. They were ranked by their free energy in ωB97M-V, the main method, less 8 kJ/mol for each bound water, which is our estimate of its gain from outer waters. The lowest was given outer waters, as were any close second and any likely form with one or two more bound waters, which may last only among outer ones. The lowest of those was then taken, by that method and the potential's vibrations, or by DFT's own where those were in doubt. It's used in every method. The model with no outer waters uses the form from which that cluster was begun, which needn't be its own lowest. Except under its clusters, a species is described below as it is with no outer waters.", "outer_waters": "The learned potential searched about 250 arrangements of the outer waters on that form, and B3LYP-D4 relaxed the whole of the likeliest cluster in which the solute keeps its protons and ligands. Its vibrations are from one-sided differences of DFT's forces, less the potential's estimate of their anharmonic error. A solute X has the chemical potential of X(H₂O)₁₂, less that of (H₂O)₁₂ at a twelfth of the liquid's concentration. One minimum so stands for the liquid's many arrangements. Bound waters may come off as it relaxes, which leaves more than 12 outer ones, and those further ones are subtracted at water's own chemical potential. The solute's conformation isn't searched again among the waters, so it may keep an inner hydrogen bond that they would really open. A free ligand, or an ion with only water's ligands, usually has the mean of two or three independent searches. Any CCSD(T) value with outer waters is ωB97M-V's, plus what CCSD(T) changes in the reaction without them, in which each proton is for this counted as H₃O⁺ less H₂O. There is none if a species has another form among the waters.", "free_energies": "All methods share the terms for nuclear motion: a rigid rotor with B3LYP-D4's unscaled harmonic vibrations, from differences of its forces, with Grimme's free-rotor entropy for modes under about 100 cm⁻¹. Small imaginary wavenumbers, which waters' nearly free turns often give, count as real. The terms include the spin's multiplicity and the symmetry number, which for a complex and its clusters is that of its donors on the nearest ideal polyhedron, halved if it's chiral and its ligand isn't. A linear complex has the whole molecule's, if that is larger. Other forms, conformers and orbital degeneracy aren't counted. Solutes are at 1 mol/L, and water is the pure liquid.", "stand_ins": "So it searched again, with a closed-shell element standing in for the centre, for the forms of [Mn(NH₃)(H₂O)₅]³⁺. DFT relaxed both results with the real element, and the second was taken if it was clearly lower or a new form.", "energies": "Final energies are single points by PySCF, in the def2-TZVPD basis with density fitting, in SMD's continuum of water at 25 °C, with SMD18's radii for Br and I and at least 2 Å for each metal. Elements past Kr have def2's scalar-relativistic core potentials, and there is no other relativity, no spin–orbit coupling and no counterpoise correction. The second continuum is C-PCM, with 1.2 times the van der Waals radii (1.32 Å for H, and at least 2.4 Å for metals) and no surface tensions. The values in a vacuum are on the same structures. There most ions with two or more negative charges don't bind their last electrons, which only the basis holds in. Open shells are unrestricted. Several fillings of the centre's open shell were tried where its levels lie close.", "water": "With outer waters, a water molecule's chemical potential is the step from (H₂O)₁₂ to (H₂O)₁₃, by the means of about 16 searches of each. Without them, it's that of one molecule in the continuum, at 55.34 mol/L.", "protons": "With outer waters, the proton's chemical potential is calculated, as the step from (H₂O)₁₂ to H⁺(H₂O)₁₂. Without them it isn't calculated: its hydration free energy is −1112.5 kJ/mol, which Tissandier and colleagues derived from measurements (as given by Kelly, Cramer and Truhlar, J. Phys. Chem. B 111, 408).", "electrons": "The electron is at the standard hydrogen electrode, with H₂ gas at 1 bar calculated in the same method.", "properties": "Charges, spins and Wiberg's bond orders are of ωB97M-V's orbitals in SMD, in intrinsic atomic orbitals that are built on the free atoms' Hartree–Fock orbitals. The frontier levels are that calculation's too, where the lowest empty one is often a diffuse state, and the dipole is about the centre of mass.", "tests": "Of 464 species that were searched again with twice the starts, 13 came out over 14 kJ/mol lower with outer waters, which is 2.5 powers of ten in a constant, and 13 as much higher. The largest fall was 25 kJ/mol. Of 925 searches of outer waters on ions that had several, 1 ended over 25 kJ/mol above their middle one, or the lower of two. Such a stray is left out, but wouldn't be noticed in a complex with a ligand, which nearly always has only one. In 189 reactions with no outer waters, ωB97M-V/def2-QZVPPD was 2.9 kJ/mol from the main method on average (4.2% of their free energies' mean size). In 189 reactions with no outer waters, ωB97M-V by Psi4 was 0.9 kJ/mol from the main method on average (1.3% of their free energies' mean size).", "runs": "The runs below include those on rival forms, whose warnings needn't apply to the forms that are used."}, "results": [{"model": "with 12 outer waters", "equation": "[Mn(NH₃)(H₂O)₅]³⁺ + e⁻ ⇌ [Mn(NH₃)(H₂O)₅]²⁺", "known_error": "Against 76 potentials that were measured, or follow from measured constants, ωB97M-V's values with 12 outer waters were 0.20 V off on average (34% of their mean size), with a mean error of +0.12. The other methods' average misses were: PBE0-D3(BJ) 0.19, r²SCAN-D4 0.31, CCSD(T) 0.08 (on 12). Between like-charged cases that differ only in the ion or the ligand, the 104 changes were off by 35% of their measured mean size, and 96% of the 83 of 0.2 V or more had the right sign. Within one oxidation state, the 46 changes were off by 14% of their measured mean size, and 100% of the 35 of 0.2 V or more had the right sign. The check of ωB97M-V, whose marks were 0.3 V, 50% and 85%, was passed. For the 11 with this case's charges, the mean error was +0.10, with a standard deviation of 0.11. For the 7 with this ion, the mean error was +0.19, with a standard deviation of 0.16. For the 5 with this ligand, the mean error was +0.09, with a standard deviation of 0.03.", "scatter": "Independent searches of one solute's outer waters scatter by about 6 kJ/mol, which here is a standard deviation of about 0.08 in the value.", "standard potential against the hydrogen electrode, in V": {"ωB97M-V": 1.46, "PBE0-D3(BJ)": 1.36, "r²SCAN-D4": 0.8}, "agreement": "The 3 methods agree in sign, and span 0.66, or 45% of ωB97M-V's value. They share the structures and the model of the water, whose errors aren't in that spread."}, {"model": "with no outer waters", "equation": "[Mn(NH₃)(H₂O)₅]³⁺ + H₂O + e⁻ ⇌ [Mn(NH₃)(H₂O)₆]²⁺", "known_error": "Against 76 potentials that were measured, or follow from measured constants, ωB97M-V's values with no outer waters were 0.47 V off on average (83% of their mean size), with a mean error of +0.43. The other methods' average misses were: PBE0-D3(BJ) 0.36, r²SCAN-D4 0.27, LC-ωPBE-D3(BJ) 0.44, CCSD(T) 0.29 (on 12). Between like-charged cases that differ only in the ion or the ligand, the 104 changes were off by 29% of their measured mean size, and 99% of the 83 of 0.2 V or more had the right sign. Within one oxidation state, the 46 changes were off by 18% of their measured mean size, and 100% of the 35 of 0.2 V or more had the right sign. The check of ωB97M-V, whose marks were 0.3 V, 50% and 85%, was missed. For the 11 with this case's charges, the mean error was +0.71, with a standard deviation of 0.29. For the 7 with this ion, the mean error was +0.57, with a standard deviation of 0.27. For the 5 with this ligand, the mean error was +0.44, with a standard deviation of 0.12.", "standard potential against the hydrogen electrode, in V": {"ωB97M-V": 1.97, "PBE0-D3(BJ)": 1.7, "r²SCAN-D4": 1.28, "LC-ωPBE-D3(BJ)": 1.71}, "agreement": "The 4 methods agree in sign, and span 0.69, or 35% of ωB97M-V's value. They share the structures and the model of the water, whose errors aren't in that spread.", "in_another_continuum": {"ωB97M-V in C-PCM": 2.58}}], "free_energy's_parts_kJ_per_mol, with H₂ as the reductant": {"ωB97M-V energy in a vacuum": -180.2, "ωB97M-V SMD solvation": 1115.5, "the protons' cited hydration": -1112.5, "B3LYP-D4 nuclear motion, with spin and symmetry": -13.0, "total with no outer waters": -190.3, "ωB97M-V change to the model with outer waters": 49.8, "total with 12 outer waters": -140.5}, "species": [{"species": "[Mn(NH₃)(H₂O)₅]³⁺", "spin": "quintet", "spins_tried": ["quintet"], "ωB97M-V_⟨S²⟩": 6.045, "coordination_number": 6, "shape": "octahedral", "opposite_each_other": ["H₂O and H₂O", "H₂O and H₂O", "H₂O and NH₃"], "bonds_to_the_centre": [{"donor": "NH₃", "B3LYP-D4_lengths_Å": [1.978], "ωB97M-V_bond_orders": [0.53]}, {"donor": "H₂O", "B3LYP-D4_lengths_Å": [1.962, 2.062, 2.07, 2.104, 2.107], "ωB97M-V_bond_orders": [0.34, 0.26, 0.26, 0.23, 0.23]}], "ωB97M-V_charges_e": {"Mn": 1.76, "NH₃": 0.39, "H₂O, on average": 0.17}, "ωB97M-V_spin_on_the_centre": 3.94, "most_positive_proton": {"on": "O", "ωB97M-V_charge_e": 0.464, "B3LYP-D4_bond_length_Å": 0.976}, "ωB97M-V_levels_eV": {"highest filled": -11.529, "lowest empty": -2.67}, "ωB97M-V_dipole_D": 4.31, "ωB97M-V_SMD_solvation_energy_kJ_per_mol": -1949.4, "B3LYP-D4_zero_point_energy_kJ_per_mol": 428.4, "symmetry_number": 4, "searched": {"relaxations by the learned potential": 264, "constitutions ranked by DFT": 8, "forms that DFT began to relax": 11}, "B3LYP-D4_harmonic_wavenumbers_cm⁻¹": "90i 43 83 96 111 113 117 132 144 152 174 182 195 200 208 208 352 354 375 397 418 427 436 443 497 526 656 665 671 685 745 753 791 1274 1540 1544 1566 1570 1590 1594 1594 3405 3516 3522 3684 3711 3713 3718 3723 3758 3789 3790 3791 3796", "B3LYP-D4_atoms_Å": "Mn 0.000 0.000 0.000; N -1.165 -0.358 1.557; H -0.616 -0.741 2.337; H -1.626 0.503 1.874; H -1.889 -1.046 1.310; O 0.387 -2.022 -0.116; O 1.193 0.337 -1.521; O 1.637 0.223 1.307; O -1.664 -0.267 -1.260; O -0.403 2.025 0.143; H 1.312 -2.308 -0.014; H 0.024 -2.504 -0.880; H 1.352 -0.395 -2.147; H 1.033 1.144 -2.045; H 2.462 0.525 0.887; H 1.542 0.746 2.122; H -1.515 -0.066 -2.200; H -2.515 0.145 -1.027; H -0.925 2.425 -0.575; H 0.353 2.618 0.306", "its_clusters_with_outer_waters": [{"hydrogen_bonds_given_to_the_outer_waters": 11, "hydrogen_bonds_taken_from_them": 2, "ωB97M-V_charge_on_them_e": 0.86, "B3LYP-D4_bonds_to_the_centre_Å": {"NH₃": [2.015], "H₂O": [1.918, 1.979, 1.987, 2.215, 2.235]}, "ωB97M-V_chemical_potential_less_that_with_no_outer_waters_kJ_per_mol": -78.9}], "the_first_cluster's_B3LYP-D4_atoms_Å": "Mn 0.000 0.000 0.000; N -0.984 -0.177 1.750; H -1.453 -1.088 1.759; H -0.365 -0.143 2.566; H -1.708 0.550 1.879; O 0.119 -2.211 -0.043; O 0.877 0.038 -1.705; O 1.732 0.171 0.943; O -1.781 -0.132 -0.871; O -0.176 2.227 0.057; H 1.015 -2.493 0.246; H 0.033 -2.573 -0.962; H 1.570 -0.669 -1.887; H 1.111 0.870 -2.245; H 2.456 0.639 0.419; H 1.723 0.587 1.870; H -1.744 -0.398 -1.835; H -2.319 0.715 -0.802; H -1.014 2.537 -0.344; H 0.575 2.750 -0.337; O -2.883 2.071 2.241; H -3.586 2.166 2.901; H -2.108 2.576 2.579; O -1.616 -0.952 -3.405; H -2.458 -1.162 -3.840; H -1.182 -0.306 -3.987; O 3.974 0.428 -2.870; H 3.606 -0.480 -2.807; H 4.836 0.344 -3.305; O 1.668 1.991 -3.181; H 1.790 2.720 -2.534; H 2.562 1.595 -3.278; O 3.654 1.422 -0.350; H 3.873 1.052 -1.244; H 4.488 1.451 0.145; O -2.896 2.216 -0.458; H -3.671 2.587 -0.906; H -3.076 2.246 0.515; O 2.814 -2.430 0.504; H 2.726 -1.551 0.923; H 3.374 -2.963 1.089; O 2.582 -1.899 -2.215; H 1.848 -2.479 -2.516; H 2.799 -2.201 -1.305; O -0.341 3.056 2.676; H -0.151 4.001 2.781; H -0.234 2.864 1.713; O 0.071 -3.029 -2.651; H -0.252 -3.901 -2.925; H -0.548 -2.372 -3.044; O 1.977 3.494 -0.901; H 2.218 4.396 -0.641; H 2.710 2.901 -0.606; O 1.582 1.215 3.316; H 2.405 1.605 3.649; H 0.947 1.967 3.212"}, {"species": "[Mn(NH₃)(H₂O)₆]²⁺", "spin": "sextet", "spins_tried": ["sextet"], "ωB97M-V_⟨S²⟩": 8.752, "coordination_number": 7, "shape": "pentagonal bipyramidal", "opposite_each_other": ["H₂O and NH₃"], "bonds_to_the_centre": [{"donor": "NH₃", "B3LYP-D4_lengths_Å": [2.205], "ωB97M-V_bond_orders": [0.22]}, {"donor": "H₂O", "B3LYP-D4_lengths_Å": [2.208, 2.317, 2.317, 2.323, 2.399, 2.433], "ωB97M-V_bond_orders": [0.15, 0.12, 0.12, 0.12, 0.1, 0.09]}], "ωB97M-V_charges_e": {"Mn": 1.47, "NH₃": 0.13, "H₂O, on average": 0.07}, "ωB97M-V_spin_on_the_centre": 4.82, "most_positive_proton": {"on": "O", "ωB97M-V_charge_e": 0.434, "B3LYP-D4_bond_length_Å": 0.971}, "ωB97M-V_levels_eV": {"highest filled": -9.461, "lowest empty": 0.335}, "ωB97M-V_dipole_D": 7.41, "ωB97M-V_SMD_solvation_energy_kJ_per_mol": -864.7, "B3LYP-D4_zero_point_energy_kJ_per_mol": 475.9, "symmetry_number": 5, "searched": {"relaxations by the learned potential": 264, "constitutions ranked by DFT": 10, "forms that DFT began to relax": 6}, "other_forms": [{"form": "[Mn(NH₃)(H₂O)₅]²⁺", "spin": "sextet", "shape": "octahedral", "donors": {"NH₃": 1, "H₂O": 5}, "free_energy_above_it_with_no_outer_waters_kJ_per_mol": {"ωB97M-V": -21.6, "PBE0-D3(BJ)": -25.2, "r²SCAN-D4": -20.1, "LC-ωPBE-D3(BJ)": -27.5}}, {"form": "[Mn(NH₃)(H₂O)₄]²⁺", "spin": "sextet", "shape": "trigonal bipyramidal", "donors": {"NH₃": 1, "H₂O": 4}, "free_energy_above_it_with_no_outer_waters_kJ_per_mol": {"ωB97M-V": -8.1, "PBE0-D3(BJ)": -15.4, "r²SCAN-D4": -6.4, "LC-ωPBE-D3(BJ)": -19.4}}], "B3LYP-D4_harmonic_wavenumbers_cm⁻¹": "23i 33 39 63 73 83 90 99 108 113 116 124 127 147 153 155 178 213 218 224 234 236 245 287 288 308 311 352 355 356 391 412 428 480 485 513 514 529 532 1192 1555 1564 1569 1577 1579 1585 1586 1586 3450 3560 3560 3743 3755 3757 3761 3762 3764 3831 3834 3837 3839 3840 3844", "B3LYP-D4_atoms_Å": "Mn 0.000 0.000 0.000; N -1.503 -1.367 0.858; H -1.708 -1.152 1.838; H -2.398 -1.326 0.362; H -1.206 -2.346 0.834; O 1.607 -0.929 1.519; O -1.106 -0.160 -2.161; O 0.207 1.362 1.863; O 1.106 -1.653 -1.189; O 1.484 1.318 -0.967; O -1.537 1.720 -0.272; H 2.527 -0.835 1.225; H 1.499 -1.878 1.687; H -0.512 -0.092 -2.926; H -1.595 -0.987 -2.300; H -0.590 1.757 2.251; H 0.617 0.839 2.570; H 1.523 -2.360 -0.673; H 0.598 -2.103 -1.883; H 2.301 0.904 -1.288; H 1.766 2.108 -0.479; H -2.195 1.855 0.429; H -2.040 1.460 -1.061", "its_clusters_with_outer_waters": [{"its_form_in_this_cluster": {"form": "[Mn(NH₃)(H₂O)₅]²⁺", "spin": "sextet", "shape": "octahedral", "donors": {"NH₃": 1, "H₂O": 5}}, "hydrogen_bonds_given_to_the_outer_waters": 10, "hydrogen_bonds_taken_from_them": 3, "ωB97M-V_charge_on_them_e": 0.52, "B3LYP-D4_bonds_to_the_centre_Å": {"NH₃": [2.246], "H₂O": [2.226, 2.24, 2.249, 2.252, 2.255]}, "ωB97M-V_chemical_potential_less_that_with_no_outer_waters_kJ_per_mol": -27.2}], "the_first_cluster's_B3LYP-D4_atoms_Å": "Mn 0.000 0.000 0.000; N -1.771 -1.270 0.545; H -1.871 -1.344 1.558; H -2.637 -0.858 0.194; H -1.737 -2.224 0.185; O 0.938 -2.477 2.999; O -0.723 0.003 -2.105; O 0.533 0.044 2.191; O 1.369 -1.709 -0.471; O 1.758 1.317 -0.482; O -1.237 1.836 0.412; H 1.813 -2.487 2.556; H 0.386 -3.119 2.492; H -0.123 0.317 -2.832; H -1.074 -0.878 -2.389; H -0.193 0.505 2.675; H 0.590 -0.884 2.554; H 2.043 -1.911 0.225; H 0.891 -2.550 -0.684; H 2.274 0.889 -1.201; H 2.362 1.305 0.295; H -1.521 1.808 1.355; H -2.054 1.764 -0.131; O -1.927 -2.392 -2.627; H -2.025 -2.671 -3.550; H -2.830 -2.093 -2.336; O -4.291 -1.307 -1.851; H -3.985 -0.382 -1.672; H -4.645 -1.627 -1.008; O -3.145 1.178 -1.492; H -2.305 0.866 -1.898; H -3.501 1.877 -2.089; O -1.670 1.376 3.089; H -1.715 2.032 3.800; H -2.411 0.738 3.249; O 2.845 -0.413 -2.382; H 2.387 -1.056 -1.788; H 3.761 -0.716 -2.469; O -0.185 -3.837 -1.104; H 0.161 -4.582 -1.618; H -0.867 -3.402 -1.676; O 1.012 0.732 -4.042; H 1.175 1.687 -4.083; H 1.790 0.356 -3.568; O -4.252 3.142 -3.094; H -4.248 2.916 -4.038; H -3.784 3.990 -3.047; O -3.679 -0.445 3.414; H -4.145 -0.595 2.576; H -3.344 -1.321 3.664; O -0.583 -4.318 1.596; H -0.509 -4.172 0.624; H -1.529 -4.243 1.790; O 3.247 -1.954 1.492; H 4.111 -2.367 1.346; H 3.418 -0.999 1.667; O 3.107 0.779 1.875; H 2.187 0.637 2.210; H 3.555 1.342 2.523"}], "run_times": ["a search by a learned potential (OrbMol-v2, with a cheap continuum), with single points and forces by B3LYP-D4 in C-PCM water in PySCF, 2 runs (23 atoms): 182 to 262 s each on 8 vCPUs (AMD EPYC, Intel Xeon).", "relaxation of the likeliest forms by B3LYP-D4 in C-PCM water, in PySCF, 4 runs (20 to 23 atoms): 147 to 819 s each on 8 vCPUs (AMD EPYC, Intel Xeon).", "a search by a learned potential (OrbMol-v2, with a cheap continuum and a closed-shell stand-in for the centre), with single points and forces by B3LYP-D4 in C-PCM water in PySCF (20 atoms): 230 s on 8 vCPUs (AMD EPYC).", "a search by a learned potential (OrbMol-v2, with a cheap continuum), with single points by B3LYP-D4 in C-PCM water in PySCF, 2 runs (3 to 23 atoms): 18 to 199 s each on 8 vCPUs (AMD EPYC).", "relaxation of the likeliest forms by B3LYP-D4 in C-PCM water, in PySCF (3 atoms): 17 s on 4 vCPUs (AMD EPYC).", "vibrations by B3LYP-D4 in C-PCM water, in PySCF, 2 runs (2 to 3 atoms): 5 to 7 s each on 4 vCPUs (AMD EPYC).", "def2-TZVPD single points in PySCF, in four functionals in SMD water, and in ωB97M-V also in C-PCM and a vacuum, 8 runs (2 to 23 atoms): 5 to 829 s each on 4 vCPUs (AMD EPYC).", "vibrations by B3LYP-D4 in C-PCM water, in PySCF, 4 runs (17 to 23 atoms): 189 to 552 s each on 16 vCPUs (AMD EPYC).", "a search of outer waters by a learned potential (OrbMol-v2, with a cheap continuum), 3 runs (56 to 59 atoms): 794 to 1,050 s each on 32 vCPUs (AMD EPYC, Intel Xeon).", "relaxation with outer waters by B3LYP-D4 in C-PCM water, in PySCF, 3 runs (56 to 59 atoms): 1,007 to 1,272 s each on 16 vCPUs (AMD EPYC, Intel Xeon).", "vibrations with outer waters by B3LYP-D4 in C-PCM water, in PySCF, 7 runs (56 to 59 atoms): 1,413 to 2,420 s each on 32 vCPUs (AMD EPYC, Intel Xeon).", "def2-TZVPD single points in PySCF, in three functionals in SMD water, 2 runs (56 atoms): 1,233 to 2,243 s each on 16 vCPUs (AMD EPYC, Intel Xeon).", "def2-TZVPD single points in PySCF, in three functionals in SMD water (59 atoms): 1,132 s on 32 vCPUs (AMD EPYC).", "relaxation by B3LYP-D4 in C-PCM water, in PySCF (2 atoms): 17 s on 4 vCPUs (AMD EPYC)."]}